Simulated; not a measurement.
{"formula": "CaFeZn2H8", "space_group": "P-3", "property": "band gap", "method": {"name": "HSE06, without phonons or spin–orbit coupling, but for the values that name the coupling", "program": "dft", "known_error": "In our tests on eight compounds of Cr, Fe, Co or Ni without moments, HSE06's gap was always wider than the measured one, by 0.5 to 2.3 eV, about as much as it lay above plain r²SCAN's."}, "notes": ["If this gap lies between the filled and the empty d levels of Fe, HSE06 may overstate it, since in pyrite it sets such levels over 1 eV farther apart than GW does (Zhang and Jiang, 2021, Front. Chem. 9, 747972)."], "structure": {"cell": {"a": 4.348, "c": 6.076}, "sites": [["Ca", "1a", 0, 0, 0], ["Fe", "1b", 0, 0, 0.5], ["Zn", "2d", "1/3", "2/3", 0.3454], ["H", "2d", "1/3", "2/3", 0.0625], ["H", "6g", 0.069, 0.3124, 0.6569]], "relaxed_in": "r²SCAN", "starting_structure": "a calculated one from the Alexandria database"}, "values": {"band_gap_eV": 3.1, "gap_type": "indirect", "valence_top_at": "Γ", "conduction_bottom_at": "M", "least_direct_gap_eV": 3.77, "least_direct_gap_at": "M", "band_gap_with_spin_orbit_eV": 3.1}, "ground_state": {"method": "r²SCAN", "program": "dft", "energy_above_hull_meV_per_atom": 42, "band_gap_eV": 2.14, "magnetic_order": "none"}, "notes_on_the_results": {"notes": ["Spin–orbit coupling doesn't change the gap in r²SCAN on this structure, and so is taken not to change HSE06's."]}, "run_times": {"this_property": ["HSE06 single point with band energies (12 atoms, 81 k-points, bands at 4 k-points): 17 s on 16 vCPUs (AMD EPYC).", "r²SCAN+SOC single point with band energies (12 atoms, 81 k-points, with a search for the band edges over many further k-points): 6 s on 16 vCPUs (Intel Xeon).", "Together these used 6.1 vCPU-minutes.", "Of these, the runs added for a study of the band edges with spin–orbit coupling (methods run: r²SCAN+SOC) used 96 vCPU-seconds.", "A calculation may also rest on runs that weren't added for it."]}}